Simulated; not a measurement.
{"material": "amorphous Sb₃₅Ge₇Te₅₈", "nominal_atomic_percent": {"Ge": 7.0, "Sb": 35.0, "Te": 58.0}, "how_its_cells_were_made": "A learned potential (a NEP) cooled 6 melts of about 100 atoms (starting temperature 1200 K) at 0.7 to 6.3 K/ps, under 0.3 GPa, and another, PET-MAD, annealed them. VASP, in r²SCAN+rVV10 without spin, then relaxed each glass's atoms and volume at 0 K. The melts were cooled under a load, which was chosen to bring six trial glasses near their measured densities. So fast a quench leaves more disorder than a real glass has, and the composition may really crystallise or unmix.", "remarks": ["Some of these results are doubtful; see the notes after them."], "cell": "Number 4 of 5. One cell's values scatter about the glass's.", "atoms_in_the_cell": {"Ge": 7, "Sb": 34, "Te": 57}, "structure": {"method": "A learned potential's quench, last relaxed in r²SCAN+rVV10 by our DFT code.", "cubic_cell_side_angstrom": 15.019, "positions_angstrom": {"Ge": [[11.76, 10.7, 0.14], [7.64, 7.26, 5.2], [6.44, 14.58, 8.93], [4.34, 6.76, 10.71], [3.54, 0.75, 4.23], [14.76, 8.65, 0.66], [0.53, 12.36, 14.49]], "Sb": [[6.54, 12.9, 12.47], [5.09, 3.17, 10.05], [14.37, 9.5, 7.67], [7.42, 13.14, 2.91], [12.19, 2.79, 8.78], [0.91, 2.81, 6.49], [9.27, 14.83, 6.44], [1.8, 5.7, 14.16], [2.62, 2.09, 0.51], [6.27, 7.81, 1.56], [5.06, 1.97, 6.1], [2.43, 13.28, 4.59], [9.48, 9.64, 7.58], [10.21, 14.78, 10.66], [2.59, 13.88, 11.2], [5.87, 11.18, 5.8], [11.01, 7.09, 0.94], [9.03, 3.78, 12.88], [13.44, 3.82, 1.31], [11.23, 8.1, 11.86], [0.94, 5.81, 9.2], [8.52, 11.2, 1.07], [3.28, 5.0, 3.23], [4.29, 13.84, 0.26], [8.03, 5.87, 9.17], [8.77, 11.29, 11.36], [13.3, 13.97, 5.46], [11.02, 14.73, 2.23], [14.44, 11.18, 3.69], [14.39, 6.37, 5.0], [9.36, 3.72, 5.7], [1.43, 9.23, 11.49], [5.36, 8.3, 6.23], [9.16, 3.57, 1.66]], "Te": [[12.35, 10.74, 6.21], [4.2, 4.72, 0.27], [12.67, 9.32, 2.46], [2.83, 4.47, 11.32], [8.3, 13.89, 0.24], [13.45, 6.75, 7.66], [0.97, 6.15, 1.98], [3.51, 1.32, 8.36], [12.09, 0.02, 7.89], [7.2, 8.7, 9.1], [1.65, 14.33, 1.22], [11.86, 1.96, 11.49], [11.25, 2.21, 0.22], [15.0, 2.85, 9.33], [5.08, 5.26, 8.18], [13.77, 12.64, 10.96], [14.62, 7.01, 11.38], [6.82, 5.26, 11.72], [13.91, 10.16, 13.43], [4.78, 11.68, 3.23], [1.0, 12.02, 9.45], [11.49, 9.84, 9.62], [2.74, 8.32, 9.09], [11.46, 5.38, 3.1], [9.91, 7.02, 6.5], [4.08, 0.79, 13.23], [1.98, 5.74, 5.95], [0.73, 14.76, 6.67], [1.61, 2.42, 3.45], [8.97, 1.56, 3.89], [10.2, 12.83, 4.4], [7.09, 4.83, 4.4], [14.81, 14.46, 12.7], [4.18, 7.98, 3.54], [8.46, 2.49, 8.11], [7.58, 0.4, 11.69], [6.32, 14.46, 6.03], [8.75, 8.93, 12.98], [12.92, 5.77, 14.34], [8.64, 12.89, 8.57], [10.66, 5.68, 10.58], [2.88, 11.83, 13.13], [6.05, 10.21, 0.05], [12.95, 12.96, 0.98], [13.37, 3.65, 5.55], [0.28, 2.86, 14.06], [8.67, 5.94, 14.78], [3.4, 12.0, 6.95], [3.4, 8.06, 13.26], [8.46, 8.65, 3.15], [1.41, 10.58, 1.55], [0.9, 9.24, 5.26], [7.32, 2.4, 14.8], [10.73, 12.87, 12.74], [5.22, 0.88, 2.23], [13.36, 0.79, 3.37], [5.02, 12.46, 10.04]]}}, "density": {"method": "The volume that VASP's r²SCAN+rVV10 gave after the learned potential's quench.", "known_error": "It was about 4% under the measured density in 32 chalcogenide glasses and films.", "g_per_cm3": 5.84}, "thermal_conductivity": {"method": "Calculated by the harmonic theory of Allen and Feldman, in r²SCAN+rVV10 without spin, by our plane-wave PAW DFT code. That relaxed the cell's atoms again at its volume, to 0.003 eV/Å, and found its force constants by perturbation theory, at 300 eV and Γ. They were interpolated to 4×4×4 wavevectors. The long-ranged forces of the Born charges are left out in this cell, where the filled and empty levels at that k-point, which may be a defect's, lie within 0.5 eV, and the levels there are smeared by 0.05 eV. A mode's diffusivity sums its couplings to the others by the heat flux, and we gave that sum's delta function a Gaussian's standard deviation of 0.28 meV, which is four spacings of the lower half of the modes. The modes have Bose–Einstein statistics, and the structure is frozen at every temperature. Anharmonicity, the long free paths of sound waves, any electrons' heat and a film's interfaces are left out.", "known_error": "It usually reads low, and it failed its check on changes. For about 35 chalcogenide glasses and films at room temperature, it gave a median of about 0.75 of the measured value, and 0.6 to 1.15 for eight in ten. Most bulk selenides read about 0.7, as did Ge₂Sb₂Te₅, the best-measured film, while one laboratory's films and two Te-rich glasses mostly read high. It followed the changes among bulk Ge–Ga–Se glasses, but among like tellurides it did worse than assuming none. Other temperatures are unchecked, and many such glasses soften or crystallise below 600 K.", "at_300_k_w_per_m_k": 0.167, "along_x_y_and_z_at_300_k_w_per_m_k": [0.149, 0.165, 0.188], "by_temperature_w_per_m_k": {"100 K": 0.156, "150 K": 0.163, "200 K": 0.165, "250 K": 0.167, "300 K": 0.167, "400 K": 0.168, "500 K": 0.168, "600 K": 0.169}}, "notes_on_the_results": {"remarks": ["3 of the 6 melts showed Bragg peaks at first, and ended amorphous only when cooled again, faster.", "1 of the 6 melts ended with crystallites or stacked layers, and is left out."]}, "run_times": ["r²SCAN+rVV10 relaxation, perturbation theory and Allen–Feldman sums in our DFT code (98 atoms): 2,775 s on 16 vCPUs (AMD EPYC)."]}